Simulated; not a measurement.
{"film": "amorphous InGaZnO₄", "defect": "one H in an oxygen vacancy", "method": "Plane-wave PAW DFT in VASP 6.6.1, with the potentials In_d, Ga_d_GW, Zn, O and H, at 450 eV, in a periodic amorphous cell of about 72 metal atoms, made self-consistent at the one k-point (¼, ¼, ¼). Each run begins with a rough one in PBEsol, which in a charged cell gives a BRMIX warning, as it starts from neutral atoms. Every run is a single point at a structure that r²SCAN relaxed in our DFT code, in a cell that a learned potential had quenched. A defect's structure is a minimum from a search about one site. It needn't be the lowest there, nor its charge the stable one. The cell has one defect for about 100 O, and a uniform background cancels any charge. Its O are matched to the perfect film's by the least movement, which also names any vacant site, and a distance from the defect is from the nearest of that site and its H. r²SCAN and LAK are meta-GGAs, and HSE06 is a screened hybrid. A quadrupole coupling, as NMR sees it, is C_Q = eQV_zz/h, where V_zz is the largest principal value in size of the electric field gradient at the nucleus, with the atoms at rest and no spin. η is that tensor's asymmetry, from 0 to 1, and near 1 the sign of C_Q means little. Q is 2.85783 for ²H, −25.58 for ¹⁷O, 772 for ¹¹⁵In, 107 for ⁷¹Ga and 122 for ⁶⁷Zn, in mb (Pyykkö, Mol. Phys. 116, 1328, 2018), the last good to 8%. The cores are frozen, so their polarisation is left out. The atoms described are any H, any hydroxyl's O, the nearest metal to any H on metal and, where electrons are trapped, the nearby metal or pair of metals whose spheres gain most s electrons in r²SCAN. Beside an H, those must also match the metals that hold the electrons in our DFT code. If that leaves no O or no metal, the most changed one is added, which is that within 4 Å whose 1s level the defect moves most, up or down. In, Ga and Zn count as bonded to O within 2.65, 2.35 and 2.5 Å, and to H within 2.45, 2.2 and 2.25, and H to O within 1.3.", "film's_making": "The film is modelled by 8 cubic, periodic and stoichiometric cells of 168 atoms, with no surface and no hydrogen of their own. A learned potential cooled each from a melt, at 10 K/ps from 1,900 to 700 K, at no pressure. r²SCAN relaxed the cells to zero pressure, though a cube keeps a shear stress of about 1 GPa, and aged them: it put a vacancy (neutral, and +2) or a proton at each O, or a hydride beside each metal atom, relaxed, undid that and relaxed again, and kept any form that was over 0.04 eV lower with no O–O or metal–metal bond. A wider search can still find lower ones. A sputtered or ALD film isn't made so, and its structure may differ.", "known_errors": "Against PySCF's r²SCAN with all electrons in 11 small molecules, the gradients at In, Ga and Zn were on average 10 to 12% too small with the usual potentials, and 2 to 4% with semicore ones, which free the next s and p shells. With either they were about 4% too small at O, and 3% too large at H. In four cells of amorphous InGaZnO₄, semicore potentials raised In's by 10%, Ga's by 9% and Zn's by 4%. No value here is corrected for that. In five defects' cells with the usual potentials, a cutoff of 600 eV or four k-points moved an element's in r²SCAN by under 1% on average. No larger cell was tried, and no second code has repeated a film.", "lab_check": "Against seven measured couplings of Zn, Ga and O in crystalline oxides and hydroxides, r²SCAN's median miss was 20%, which misses our bar of 15%, LAK's 20% and HSE06's 18%. r²SCAN's were 20 to 26% too small at three Ga, 43% at the one Zn, and up to 17% too large at three O. With semicore potentials, which we tried afterwards, its median miss was 18%. We found none at In or H, or in a film.", "series": "Quadrupole couplings: single H atoms in oxygen vacancies in amorphous InGaZnO₄", "cell": {"name": "cell 7, site 105", "atoms_with_no_defect": "In24 Ga24 Zn24 O96", "side_Å": 12.85, "film's_density_g/cm³": 5.84}, "charge": "+1", "hydrogen_is": "H on metal", "metals_about_the_vacant_site_in_the_perfect_film": "In2Zn", "atoms_within_4_Å_of_the_defect_or_described_below,_by_their_numbers_in_this_cell,_xyz_in_Å": "the vacant site: -0.25 0.26 -0.43; H 167: 0.00 0.00 0.00; In 20: -1.07 -1.51 0.25; In 5: 0.75 1.47 0.90; Zn 48: -2.09 1.37 -1.14; O 120: -1.03 2.41 0.26; O 149: -2.21 -0.72 -1.42; O 101: 0.37 -1.88 -1.80; O 163: 1.83 0.01 1.97; Ga 28: -0.99 -1.14 -2.80; O 162: 1.73 2.51 -0.68; O 119: 0.25 -2.69 1.34; Zn 52: 2.26 -1.19 -1.64; O 78: -2.44 -0.80 1.77; O 132: 2.09 0.65 -2.65; O 84: -0.59 0.44 -3.69; Zn 53: 1.16 -1.65 2.76; Ga 29: 0.76 1.68 -3.37; O 73: 3.57 0.04 -0.45; Zn 57: -0.09 3.84 -0.95; O 109: -3.71 1.48 -0.16; O 124: -2.32 2.18 -2.82; O 98: 2.73 -2.53 -0.25; Ga 25: 3.27 1.61 -1.38; Ga 39: -1.89 -0.27 3.44", "about_this_form": ["This form is a minimum in r²SCAN, but not in HSE06. Relaxing it in HSE06 in our DFT code led to another structure, with a move of 0.7 Å. All values here, HSE06's included, are at r²SCAN's structure."], "nuclei": [{"nucleus": "²H of atom 167", "is": "an H on metal", "neighbours_(and_how_many_O_each_metal_has)": "In at 1.86 Å (5 O), In at 1.88 Å (4 O); nearest O at 2.63 and 2.63 Å", "C_Q_MHz": {"r²SCAN": 0.069, "LAK": 0.071, "HSE06": 0.071}, "η": {"r²SCAN": 0.14, "LAK": 0.14, "HSE06": 0.14}}, {"nucleus": "¹⁷O of atom 149", "is": "the most changed O within 4 Å", "neighbours_(and_how_many_O_each_metal_has)": "Ga at 1.89 Å (4 O), Zn at 2.01 Å (4 O), Zn at 2.11 Å (4 O), In at 2.17 Å (5 O)", "from_the_defect_Å": 2.4, "in_the_perfect_film": "Ga at 1.86 Å (4 O), Zn at 1.92 Å (4 O), In at 2.15 Å (5 O), Zn at 2.38 Å (5 O)", "moved_from_there_Å": 0.28, "in_the_perfect_film_in_r²SCAN": {"C_Q_MHz": 3.86, "η": 0.72}, "C_Q_MHz": {"r²SCAN": -1.51, "LAK": -1.44, "HSE06": -1.54}, "η": {"r²SCAN": 0.73, "LAK": 0.74, "HSE06": 0.81}}, {"nucleus": "¹¹⁵In of atom 20", "is": "the nearest metal to an H on metal", "neighbours": "O at 2.09, 2.17, 2.17, 2.23 and 2.53 Å; H at 1.86 Å; nearest metal Zn at 3.01 Å", "from_the_defect_Å": 1.86, "in_the_perfect_film": "O at 2.06, 2.10, 2.15, 2.20 and 2.26 Å; nearest metal Zn at 3.02 Å", "moved_from_there_Å": 0.13, "in_the_perfect_film_in_r²SCAN": {"C_Q_MHz": 260, "η": 0.9}, "C_Q_MHz": {"r²SCAN": 202, "LAK": 202, "HSE06": 211}, "η": {"r²SCAN": 0.78, "LAK": 0.76, "HSE06": 0.8}}], "other_atoms_within_4_Å": {"columns": "the atom (and its neighbours), its distance from the defect in Å, C_Q in MHz in the perfect film in r²SCAN, the same here in r²SCAN, LAK and HSE06, and η here in r²SCAN", "rows": ["In 5 (4 O and 1 H, was 5 O) 1.88 272 283 279 298 0.30", "Zn 48 (4 O, was 5 O) 2.26 21.5 -20.6 -20.8 -21.1 0.56", "O 120 (In2Zn2) 2.39 3.49 2.43 2.26 2.58 0.21", "O 101 (In2GaZn, was InGaZn) 2.61 3.89 2.37 2.17 2.49 0.84", "O 163 (In3Zn) 2.69 -2.50 -2.90 -2.72 -3.02 0.76", "Ga 28 (4 O) 2.85 7.2 -12.9 -12.9 -13.5 0.66", "O 162 (In2GaZn) 3.01 -2.61 -2.54 -2.43 -2.61 0.93", "O 119 (InGaZn2) 3.02 3.18 3.04 2.84 3.18 0.39", "Zn 52 (5 O) 3.04 24.7 21.8 22.4 21.8 0.18", "O 78 (InGaZn, was InGaZn2) 3.12 -2.61 -3.10 -2.94 -3.28 0.73", "O 132 (InGa2Zn) 3.25 -2.45 -2.57 -2.43 -2.64 0.41", "O 84 (Ga3Zn) 3.28 3.91 4.09 3.94 4.19 0.88", "Zn 53 (4 O) 3.42 17.4 17.2 17.5 17.5 0.86", "Ga 29 (4 O) 3.42 21.5 -19.6 -19.7 -20.5 0.74", "O 73 (In2GaZn) 3.59 -2.95 -2.88 -2.72 -3.05 0.54", "Zn 57 (5 O) 3.62 13.4 -15.1 -15.4 -15.6 0.42", "O 109 (InGaZn2) 3.68 -3.68 -3.10 -3.03 -3.22 0.88", "O 124 (InGaZn) 3.70 4.26 4.26 3.98 4.44 0.51", "O 98 (InGaZn2) 3.73 1.78 1.69 1.59 1.70 0.54", "Ga 25 (5 O) 3.89 14.5 14.1 14.1 14.6 0.32", "Ga 39 (4 O) 3.94 12.7 12.9 13.0 13.5 0.89"]}, "run_times": ["r²SCAN ground state, with core levels and field gradients, in VASP, 2 runs (168 atoms): 541 to 716 s each on 16 vCPUs (AMD EPYC).", "LAK ground state, with core levels and field gradients, in VASP (168 atoms): 745 s on 16 vCPUs (Intel Xeon).", "HSE06 ground state, with core levels and field gradients, in VASP (168 atoms): 3,341 s on 16 vCPUs (Intel Xeon)."]}